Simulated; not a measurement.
{"formula": "Ti2GeSi", "space_group": "P2_1/m", "property": "core-level binding energy in X-ray photoemission", "of": {"line": "Si 2p3/2"}, "method": {"name": "HSE06 without the valence electrons' spin–orbit coupling, with a core electron lifted to the Fermi level on one atom in a supercell of 32 atoms, and the valence electrons relaxed (ΔSCF)", "program": "dft", "known_error": "In our tests without moments, this calculation in HSE06 missed 25 measured lines of B to Ti by 0.45 eV on average, mostly on the low side."}, "notes": ["The energies are the calculation's own, with no measured line to set their scale. In the supercell, the DFT code's search for a lower state of the electrons was off. Satellites, vibrations and surfaces are left out."], "structure": {"cell": {"a": 5.04, "b": 3.675, "c": 6.623, "beta": 90.23}, "sites": [["Ti", "2e", 0.126, 0.25, 0.1672], ["Ti", "2e", 0.3637, 0.25, 0.6872], ["Ge", "2e", 0.8379, 0.25, 0.5505], ["Si", "2e", 0.6421, 0.25, 0.043]], "relaxed_in": "r²SCAN", "starting_structure": "an ordered model of a disordered alloy, made by putting other elements into a structure from the Materials Project or the Crystallography Open Database and relaxing it with the learned potential PET-OMat"}, "values": {"binding_energy_from_the_fermi_level_eV": 98.99, "counted_from": "the Fermi level"}, "ground_state": {"method": "r²SCAN", "program": "dft", "energy_above_hull_meV_per_atom": 15, "magnetic_order": "none"}, "notes_on_the_results": {"notes": ["The same calculation in plain r²SCAN gives 100.58 eV. Part of that difference is the core's own, and alike in all of the element's crystals."]}, "run_times": {"this_property": ["HSE06 single point (8 atoms, 240 k-points): 2.9 min on 16 vCPUs (AMD EPYC).", "HSE06 ΔSCF core-level binding energy from a ground state and a spin-polarised core-hole run (32 atoms, 60 k-points): 42 min on 32 vCPUs (AMD EPYC).", "r²SCAN single point (8 atoms, 240 k-points): 10 s on 4 vCPUs (AMD EPYC).", "r²SCAN ΔSCF core-level binding energy from a ground state and a spin-polarised core-hole run (32 atoms, 60 k-points): 2.0 min on 16 vCPUs (Intel Xeon).", "Together these used 24 vCPU-hours."]}}